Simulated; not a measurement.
{"formula": "Sr3Cr2O8", "space_group": "P-1", "property": "relaxed structure and formation energy", "method": {"name": "r²SCAN+U (U = 1 eV on Cr)", "program": "dft", "known_error": "On oxides and halides with a U in our tests, it missed measured formation enthalpies by 0.03 eV per atom and volumes by 1% on average. Its competing phases and elements may have used any of our builds. Put on one zero, their energies agreed within 0.13 meV per atom in nine of ten, but about one magnetic run in fifty ended in another state."}, "notes": ["A learned potential took the relaxation's first steps, and DFT finished it. No distortion of lower symmetry was looked for, except any that an order of spins or orbitals brings, so the crystal may be unstable against one.", "The hull is built from a list of measured and predicted phases of these elements, in the same method. Most of those were relaxed by a learned potential and then loosely by DFT, which in a few left the potential's cell as it was.", "The energies of the metals with a U, and of O₂, F₂ and Cl₂, each have a shift that is fitted to measured formation enthalpies.", "A label such as Sr1 counts that element's sites, in the structure's order.", "The formation energy is relative to fcc Sr (ferromagnetic in r²SCAN, unlike the real metal; the moments lower that metal by about 8 meV per Sr atom), Cr's fitted energy and O₂'s fitted energy.", "r²SCAN+U can choose the wrong magnetic order, or give one to a crystal that really has none."], "caution": "Some of these results are doubtful; see the notes after them.", "values": {"formation_energy_eV_per_atom": -2.668, "energy_above_hull_meV_per_atom": 0, "band_gap_eV": 0.44, "gap_is_direct": false, "least_direct_gap_eV": 0.54, "density_g_per_cm3": 4.55, "volume_Å3_per_atom": 13.89, "magnetic_order": "ferromagnetic", "kind_of_order_is_decided_in_this_method": false, "net_moment_μB_per_formula_unit": 2.0, "dimensions_of_bonding": 3, "is_polar": false, "nearest_neighbours_Å": {"Cr–O": 1.68, "Sr–O": 2.41}, "neighbours": {"Sr1": "10 O at 2.58 to 3.36 Å [2 more O at 3.57 Å]", "Sr2": "9 O at 2.44 to 3.04 Å [1 more O at 3.21 Å]", "Sr3": "10 O at 2.41 to 3.13 Å", "Cr1 and Cr2": "4 O at 1.68 to 1.71 Å [CrO₄ tetrahedron, angles 105 to 114°]", "O1, O5 and O8": "1 Cr at 1.70 to 1.71 Å and 4 Sr at 2.58 to 2.88 Å", "O2 and O6": "1 Cr at 1.70 to 1.71 Å and 4 Sr (3 at 2.58 to 2.67 and 1 at 3.04 to 3.13 Å)", "O3": "1 Cr at 1.68 Å and 3 Sr (1 at 2.41, 1 at 2.82 and 1 at 3.36 Å)", "O4": "1 Cr at 1.68 Å and 3 Sr (1 at 2.44, 1 at 2.89 and 1 at 3.20 Å)", "O7": "1 Cr at 1.70 Å and 3 Sr (1 at 2.61, 1 at 2.64 and 1 at 2.65 Å)"}, "shortest_distances_of_other_pairs_Å": {"Sr–Cr": 3.36, "Sr–Sr": 3.49, "Cr–Cr": 3.79}, "lowest_mixture_of_other_formulas": [{"formula": "Sr2CrO4", "space_group": "Pna2_1", "share_of_atoms": 0.538, "formation_energy_eV_per_atom": -2.801, "structure_is_from": "the Materials Project"}, {"formula": "SrCrO4", "space_group": "P2_1/c", "share_of_atoms": 0.462, "formation_energy_eV_per_atom": -2.479, "structure_is_from": "the Materials Project"}], "energy_above_that_mixture_meV_per_atom": -16}, "measured": ["Measured on Sr3Cr2O8 (monoclinic, orbitally ordered, C2/c): saturation moment per atom 0.1515 μB (single crystal, in a saturating field, 1.5 K, pulsed high-field magnetisation).", "Measured on Sr3Cr2O8 (R-3m): volume 13.89 Å³/atom (diffraction)."], "structure": {"cell": {"a": 5.575, "b": 7.423, "c": 9.314, "alpha": 69.55, "beta": 89.89, "gamma": 89.78}, "sites": [["Sr", "2i", 0.2051, 0.2482, 0.2522], ["Sr", "2i", 0.2474, 0.6605, 0.4447], ["Sr", "2i", 0.25, 0.8483, 0.0409], ["Cr", "2i", 0.2603, 0.0633, 0.6541], ["Cr", "2i", 0.2608, 0.4405, 0.8421], ["O", "2i", 0.0117, 0.0492, 0.7657], ["O", "2i", 0.0372, 0.4741, 0.7105], ["O", "2i", 0.2177, 0.6144, 0.9158], ["O", "2i", 0.2235, 0.8973, 0.5719], ["O", "2i", 0.2452, 0.2188, 0.9815], ["O", "2i", 0.2873, 0.286, 0.5177], ["O", "2i", 0.4666, 0.5498, 0.2415], ["O", "2i", 0.4925, 0.97, 0.2334]], "relaxed_in": "r²SCAN+U (U = 1 eV on Cr)", "before_relaxation": {"source": "a calculated one from the Alexandria database", "space_group": "P-1", "cell": {"a": 5.662, "b": 7.501, "c": 9.447, "alpha": 70.11, "beta": 89.92, "gamma": 89.64}, "sites": [["Sr", "2i", 0.1964, 0.2473, 0.254], ["Sr", "2i", 0.2461, 0.6632, 0.4379], ["Sr", "2i", 0.2507, 0.8522, 0.034], ["Cr", "2i", 0.2635, 0.0643, 0.6525], ["Cr", "2i", 0.2644, 0.4418, 0.8397], ["O", "2i", 0.0119, 0.0533, 0.7625], ["O", "2i", 0.0543, 0.4828, 0.6983], ["O", "2i", 0.2111, 0.6198, 0.9096], ["O", "2i", 0.2226, 0.901, 0.567], ["O", "2i", 0.2337, 0.2228, 0.9809], ["O", "2i", 0.3019, 0.2857, 0.5164], ["O", "2i", 0.452, 0.5562, 0.2298], ["O", "2i", 0.4943, 0.9755, 0.2291]]}}, "notes_on_the_results": {"notes": ["Through its 10 O, Sr1 shares faces with 6 Sr, edges with 3 Sr and 4 Cr, and corners with 1 Sr and 2 Cr. Through its 9 O, Sr2 shares faces with 5 Sr, edges with 1 Sr and 2 Cr, and corners with 6 Sr and 5 Cr. Through its 10 O, Sr3 shares faces with 6 Sr, edges with 1 Sr and 3 Cr, and corners with 5 Sr and 4 Cr. Through its 4 O, Cr1 shares edges with 5 Sr, and corners with 5 Sr. Through its 4 O, Cr2 shares edges with 4 Sr, and corners with 6 Sr.", "Another structure of this formula, one from the Materials Project in space group C2, is level with the crystal, and has nearly the same volume.", "The magnetic order is undecided, since the lowest states are too close to rank with confidence.", "The gap depends on the order: in r²SCAN+U and on the same k-points, another state, with opposed spins and no net moment, has a gap that is 0.19 eV wider.", "Occupations of the d shells' natural orbitals, out of 1 for each spin, with U = 1 eV on Cr: Cr1, majority 0.96, 0.44, 0.43, 0.42, 0.38 and minority 0.39, 0.38, 0.36, 0.33, 0.27; Cr2, majority 0.96, 0.43 × 2, 0.42, 0.38 and minority 0.39, 0.38, 0.36, 0.33, 0.26.", "The electrons with a U may settle in several states, and this is the lowest that a search found in this cell.", "The band gap is indirect, from the zone-boundary point k = (0.5, 0.5, 0.5) to the zone-boundary point k = (0, 0.5, 0.5). Both edges of the gap belong to the majority spin. The least direct gap within one spin lies at a point near k = (−0.32, 0.47, 0.51). Here k is in the reciprocal axes of the conventional cell.", "In our tests on oxides of tetravalent or pentavalent Cr, so narrow a gap in r²SCAN with a U was typically a quarter of HSE06's. So it may be several times too narrow, though the only one that we could set against measurement was too wide."]}, "run_times": {"relaxation_and_ground_state": ["The learned potential PET-OMat, first guess at the structure, which DFT may not use (26 atoms): 9 s on 4 vCPUs (AMD EPYC).", "r²SCAN+U single point, 56 runs: from 8 s (26 atoms, 18 k-points, spin-polarised, light settings) to 2.0 min (104 atoms, 24 k-points, spin-polarised, light settings) on 16 vCPUs (AMD EPYC), summing to 32 min.", "r²SCAN+U search for the lowest filling of the orbitals, 2 runs (26 atoms, 8 k-points, spin-polarised, light settings): 33 s to 4.7 min each on 4 vCPUs (AMD EPYC).", "r²SCAN+U relaxation (26 atoms, 60 k-points, spin-polarised, 6 steps): 48 s on 16 vCPUs (AMD EPYC).", "r²SCAN+U single point with band energies, 2 runs (26 atoms, 128 k-points, spin-polarised): 52 s (bands at 44 k-points) and 74 s (bands at 224 k-points) on 16 vCPUs (AMD EPYC).", "Together these used 9.7 vCPU-hours."]}}